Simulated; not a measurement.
{"formula": "LiLa2MoO6", "space_group": "P2_1/c", "property": "Bader charges", "method": {"name": "r²SCAN+U (U = 2.7 eV on Mo), with Bader's analysis of the density", "program": "our DFT code", "known_error": "In our tests on over 100 crystals, our DFT code's and VASP's mean charges of an element differed by 0.01 e in the median, and by about 0.3 e at most, in perchlorates, where our DFT code's match a calculation with all the electrons."}, "notes": ["A Bader charge is not an oxidation state: in a salt it's usually smaller, and in an alloy it also counts how the atoms share the space.", "Our own script averages the atoms' charges, and gives any maximum of the density on a bond between two like atoms of a non-metal or metalloid to those atoms.", "The remaining notes are on the crystal's structure and ground state.", "The gap in r²SCAN+U may be too narrow, but a U on Mo or W can also open a gap in a crystal that is really a metal.", "r²SCAN+U can choose the wrong magnetic order, or give one to a crystal that really has none.", "A U can give moments to a compound with one d electron that really has none, as it does the metal SrVO₃, and VO₂, whose ions really pair."], "values": {"mean_charges_e": {"Li": 0.91, "La": 2.16, "Mo": 2.59, "O": -1.3}, "mean_basin_volumes_Å3": {"Li": 3.0, "La": 17.8, "Mo": 9.0, "O": 13.1}}, "structure": {"cell": {"a": 5.585, "b": 5.666, "c": 9.655, "beta": 124.3}, "sites": [["Li", "2a", 0, 0, 0], ["La", "4e", 0.2359, 0.0512, 0.7445], ["Mo", "2d", 0.5, 0, 0.5], ["O", "4e", 0.1636, 0.1939, 0.4541], ["O", "4e", 0.269, 0.7228, 0.4537], ["O", "4e", 0.3444, 0.0242, 0.2562]], "relaxed_in": "r²SCAN+U (U = 2.7 eV on Mo)", "starting_structure": "a measured one from the Crystallography Open Database"}, "ground_state": {"method": "r²SCAN+U", "program": "our DFT code", "energy_above_hull_meV_per_atom": 0, "magnetic_order": "ferromagnetic"}, "run_times": {"this_property": ["Our DFT code, r²SCAN+U single point with Bader charges (20 atoms, 160 k-points, spin-polarised): 45 s on 16 vCPUs (AMD EPYC)."]}}